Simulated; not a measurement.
{"formula": "LiCe(BH4)3Cl", "space_group": "I-43m", "property": "relaxed structure and formation energy", "method": {"name": "r²SCAN", "program": "dft", "known_error": "On compounds other than oxides and halides in our tests, it missed measured formation enthalpies by 0.06 eV per atom and volumes by 1.6% on average. Its competing phases and elements may have used any of our builds. Put on one zero, their energies agreed within 0.13 meV per atom in nine of ten, but about one magnetic run in fifty ended in another state."}, "notes": ["A learned potential took the relaxation's first steps, and DFT finished it. No distortion of lower symmetry was looked for, except any that an order of spins or orbitals brings, so the crystal may be unstable against one.", "The hull is built from a list of measured and predicted phases of these elements, in the same method. Most of those were relaxed by a learned potential and then loosely by DFT, which in a few left the potential's cell as it was.", "The formation energy leaves out zero-point energy, which matters with so much hydrogen.", "A label such as Li1 counts that element's sites, in the structure's order.", "Our list of phases has no other structure of this formula, so none was compared.", "r²SCAN leaves the 4f electron of trivalent Ce at the Fermi level, which can make an insulator a metal. A partly filled 4f shell has several states in r²SCAN, and a calculation can end in one that is up to 0.1 eV per atom above the lowest.", "r²SCAN can choose the wrong magnetic order, or give one to a crystal that really has none.", "The moment on Ce is the spin alone, without the orbital moment, which opposes the spin and is usually larger."], "caution": "Some of these results are doubtful; see the notes after them.", "values": {"formation_energy_eV_per_atom": -0.493, "energy_above_hull_meV_per_atom": 27, "cohesive_energy_eV_per_atom": 3.46, "band_gap_eV": 0.99, "gap_is_direct": true, "least_direct_gap_eV": 0.99, "density_g_per_cm3": 1.87, "volume_Å3_per_atom": 11.22, "magnetic_order": "ferromagnetic", "kind_of_order_is_decided_in_this_method": false, "net_moment_μB_per_formula_unit": 1.0, "dimensions_of_bonding": 3, "is_polar": false, "nearest_neighbours_Å": {"B–H": 1.2, "Li–H": 1.92, "Li–Cl": 2.17, "Ce–H": 2.38}, "neighbours": {"Li1": "4 Cl at 2.17 Å [LiCl₄ tetrahedron]", "Li2": "4 H at 1.92 Å [LiH₄, with angles of 92 and 159°]", "Ce": "9 H (3 at 2.38 and 6 at 2.45 Å), 1 Li at 3.09 Å and 3 Cl at 3.13 Å [distorted CeH₉Cl₃ cuboctahedron]", "B": "4 H (1 at 1.20 and 3 at 1.23 Å)", "H1": "1 B at 1.20 Å and 1 Li at 1.92 Å", "H2 and H3": "1 B at 1.23 Å and 1 Ce at 2.38 to 2.45 Å", "Cl": "1 Li at 2.17 Å and 3 Ce at 3.13 Å"}, "shortest_distances_of_other_pairs_Å": {"Ce–B": 2.59}, "lowest_mixture_of_other_formulas": [{"formula": "Ce(BH4)3", "space_group": "Fm-3c", "share_of_atoms": 0.889, "formation_energy_eV_per_atom": -0.326, "structure_is_by_analogy": true}, {"formula": "LiCl", "space_group": "Fm-3m", "share_of_atoms": 0.111, "formation_energy_eV_per_atom": -2.071, "structure_is_from": "the Materials Project"}], "energy_above_that_mixture_meV_per_atom": 27}, "structure": {"cell": {"a": 11.734}, "sites": [["Li", "2a", 0, 0, 0], ["Li", "6b", 0, 0.5, 0.5], ["Ce", "8c", 0.1521, 0.1521, 0.1521], ["B", "24g", 0.1215, 0.1215, 0.3684], ["H", "24g", 0.1139, 0.1139, 0.4704], ["H", "24g", 0.194, 0.194, 0.3458], ["H", "48h", 0.0321, 0.1521, 0.3226], ["Cl", "8c", 0.3933, 0.3933, 0.3933]], "relaxed_in": "r²SCAN", "before_relaxation": {"source": "a calculated one from the Open Quantum Materials Database", "space_group": "I-43m", "cell": {"a": 11.543}, "sites": [["Li", "2a", 0, 0, 0], ["Li", "6b", 0, 0.5, 0.5], ["Ce", "8c", 0.154, 0.154, 0.154], ["B", "24g", 0.1229, 0.1229, 0.3752], ["H", "24g", 0.116, 0.116, 0.4796], ["H", "24g", 0.1971, 0.1971, 0.3524], ["H", "48h", 0.0309, 0.154, 0.3297], ["Cl", "8c", 0.3909, 0.3909, 0.3909]]}}, "notes_on_the_results": {"notes": ["The lowest orders that were compared lie within 1 meV per magnetic atom of each other, so in this method the crystal would order only below about 10 K, if at all, unless other pairs of spins couple more strongly.", "Through its 4 Cl, Li1 shares faces with 4 Ce. Through its 4 H, Li2 shares corners with 4 B. Through its 9 H and 3 Cl, Ce shares faces with 1 Li and 3 B, and edges with 3 Ce. Through its 4 H, B shares a face with 1 Ce, and a corner with 1 Li.", "The formation energy is relative to bcc Li, fcc Ce, α-rhombohedral B, H₂ molecules and Cl₂ molecules.", "The relaxed crystal is itself among the listed phases, and the Materials Project or the COD lists a sample in its space group.", "The magnetic order is undecided, since the lowest states are too close to rank with confidence.", "The band gap is direct, at Γ. Both edges of the gap belong to the majority spin. The valence bands are as high at N, to within 0.01 eV.", "Beside the open 4f shell of trivalent Ce, the gap in r²SCAN usually opens at the 4f levels, and one of this size was typically a third of HSE06's in our tests."]}, "run_times": {"relaxation_and_ground_state": ["The learned potential PET-MAD, first guess at the structure, which DFT may not use (72 atoms): 15 s on 4 vCPUs (AMD EPYC).", "r²SCAN single point, 11 runs: from 9 s (72 atoms, 3×3×3 k-mesh, spin-polarised, light settings) to 95 s (144 atoms, 32 k-points, spin-polarised) on 16 vCPUs, summing to 6.8 min.", "r²SCAN relaxation (72 atoms, 3×3×3 k-mesh, spin-polarised, 5 steps): 18 s on 16 vCPUs (AMD EPYC).", "r²SCAN single point with band energies, 2 runs (72 atoms, 4×4×4 k-mesh, spin-polarised): 79 s (bands at 9 k-points) and 93 s (bands at 19 k-points) on 16 vCPUs (Intel Xeon).", "Together these used 2.7 vCPU-hours."]}}